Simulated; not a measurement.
{"material": "amorphous SiO₂/largely crystalline HfO₂ with an oxide layer of 75% Al and 25% Zr", "family": "dipole layers between amorphous silica and largely crystalline hafnia", "design": {"dopant": "Al", "codopant": "Zr", "share": 25}, "added_cations_1e14_per_cm2": {"Al": 5.44, "Zr": 1.81}, "method": "Learned potentials made this structure. NEP89 quenched the two films, and PET-MAD relaxed them, and then, with every mass set to 25 u, melted the middle of the stack at 5000 K, held it at 3200 K for 4.5 ps, cooled it to 1400 K in 9 ps and then to 100 K, and relaxed it. r²SCAN at 500 eV (PAW, Γ point, dipole correction) then relaxed it for up to 12 steps, towards 0.12 eV/Å. Atoms tagged 0 stayed where the potentials put them, and those tagged 2 moved as one body. The undoped stacks' and crystalline oxides' values were calculated beforehand in the DFT code, with the same PAW files. A threshold shift is the vacuum step of a blank, which is the same stack with a layer of HfO₂, less this stack's.", "check_against_measurements": "This method missed its check: for six elements, differences between mean shifts were 0.32 V off, where 0.25 was allowed and predicting no change gives 0.44. That supports a large change's direction, and not its size. The other quantities are unchecked. Measured with Al alone, in other stacks: +40 mV for each 10¹⁴/cm² (Suarez-Segovia et al., IEEE Electron Device Letters), and +0.12 V for 0.56 nm of its oxide (Zheng et al., IEEE Transactions on Electron Devices, 2022). No measured shift was compared for Zr.", "limits": "There is no silicon channel, gate metal or fixed charge, and the layer was put at the interface by hand. The potentials have no explicit long-range electrostatics. PET-MAD's energies favour large dipoles more than r²SCAN's do, so it probably exaggerates differences between layers. The slab's free faces can set its gap. The melt's height is fixed by an assumed volume for each oxide, which the added thickness mostly repeats.", "note": "This is one small glass. Its step scatters from glass to glass by 0.6 to 1.2 V, depending on the layer, so only the mean of many is a prediction. A state's shares are as the DFT code divides it among the atoms, and another division would give other shares.", "zero_of_the_shifts": "The blank only adds HfO₂ to HfO₂, which should shift nothing, yet its vacuum step lies 0.26 ± 0.05 V from that of the stack with no layer, for an unknown cause. So the zero of these shifts is unsure by about that much, and those from the blank were mostly more negative than the measured ones.", "threshold_shift_of_all_cells_V": {"mean": 0.137, "standard_error": 0.077, "cells": 126, "mean_from_the_stack_with_no_layer": 0.397}, "r2SCAN": {"vacuum_step_hafnia_less_silica_eV": -1.4, "slab_gap_eV": 3.22, "highest_filled_state_shares": {"O": 0.95, "Si": 0.01, "Hf": 0.02, "Al": 0.02, "Zr": 0.0}, "lowest_empty_state_shares": {"O": 0.5, "Si": 0.5, "Hf": 0.0, "Al": 0.0, "Zr": 0.0}, "threshold_shift_V": -0.223, "largest_force_left_eV_per_angstrom": 0.072, "dopants": {"Al": {"effective_coordination_number": 4.22, "oxygen_bond_angstrom": 1.8, "share_of_its_oxygens_on_Si": 0.39, "share_of_its_oxygens_on_Hf": 0.61}, "Zr": {"effective_coordination_number": 5.39, "oxygen_bond_angstrom": 2.097, "share_of_its_oxygens_on_Si": 0.17, "share_of_its_oxygens_on_Hf": 0.75}}, "Si_O_Si_bridges": 39, "oxygens_on_one_Si": 17, "O_O_bonds": 0}, "structure_from_the_learned_potentials": {"cell_angstrom": [10.5, 10.5, 29.0], "elements": "O Si O Si O O O Si Si Si Si O O O O O O O Si O O O O O O O O Si Si O O O Si Si Si Si O O O O O Si O Si Si O O Si O O O Si Si Si O O Si O O O O O O O O O O Si Si O O Si O O O O Hf O Hf O Hf O O O O O O O Hf O O O O Hf O Hf Hf Hf Hf Hf O O O O O O O O Hf Hf O O O O O O O O Hf Hf O O Hf O Hf O O Hf O Hf O Hf O O Hf O Hf O Hf Hf O Hf O O O Al O O O Al Al O O Zr O O O O Al Al O Al Zr O O", "tags": "111000110111011110001100110111010010110011110001111000000001000001000001122112111111121221121221221122221211112111222112122222222112112122121122111111111111111111111", "positions_angstrom": [[7.932, 3.995, 12.722], [4.484, 1.743, 12.035], [5.293, 2.634, 15.607], [8.991, 2.382, 6.576], [5.299, 9.043, 7.475], [9.316, 6.219, 5.49], [4.902, 3.053, 12.906], [8.829, 9.94, 10.978], [4.609, 7.704, 8.058], [2.064, 5.121, 11.571], [4.51, 3.516, 14.426], [3.581, 2.089, 10.694], [9.418, 9.768, 7.837], [8.693, 5.923, 14.491], [7.062, 2.948, 10.259], [0.739, 6.003, 11.835], [4.53, 5.021, 9.478], [3.86, 3.095, 8.363], [1.38, 1.75, 6.935], [6.755, 5.609, 5.482], [2.09, 3.827, 12.511], [4.807, 7.494, 9.692], [10.026, 8.776, 5.489], [5.055, 3.831, 6.223], [4.775, 5.058, 14.622], [8.703, 0.864, 10.135], [8.08, 2.36, 7.93], [4.768, 6.105, 10.619], [8.701, 4.343, 14.189], [4.268, 9.108, 11.827], [10.437, 7.407, 7.687], [7.422, 1.341, 17.922], [5.292, 5.45, 6.156], [2.692, 6.386, 6.507], [2.778, 1.028, 9.705], [8.342, 5.941, 9.115], [6.187, 5.488, 11.24], [8.524, 5.1, 10.395], [0.071, 2.704, 6.848], [8.96, 0.892, 5.871], [1.998, 4.526, 10.016], [6.002, 8.959, 14.947], [8.034, 3.459, 15.388], [2.942, 9.938, 12.165], [9.948, 10.167, 6.339], [8.339, 5.241, 7.675], [8.464, 3.611, 5.657], [7.548, 1.601, 9.304], [7.396, 9.232, 11.002], [2.14, 0.017, 10.816], [2.996, 2.928, 14.791], [4.161, 2.634, 6.841], [5.199, 0.071, 7.99], [8.218, 5.172, 6.056], [0.951, 0.298, 6.336], [2.693, 2.35, 6.169], [10.4, 7.28, 6.056], [2.547, 5.174, 7.6], [3.906, 0.121, 8.968], [9.923, 8.932, 10.162], [8.208, 7.57, 8.956], [5.4, 6.366, 7.523], [3.919, 6.022, 5.472], [6.625, 0.3, 8.697], [1.715, 1.569, 8.498], [5.78, 0.887, 11.676], [4.995, 1.237, 6.864], [9.597, 8.398, 8.687], [3.162, 4.442, 8.928], [3.12, 7.67, 7.401], [1.366, 6.71, 5.655], [7.301, 4.246, 11.256], [5.511, 6.328, 19.803], [1.751, 9.769, 23.523], [1.752, 6.271, 23.528], [10.263, 1.053, 17.945], [1.195, 2.59, 18.286], [1.749, 2.768, 23.524], [0.206, 10.059, 13.871], [0.095, 6.14, 19.688], [3.966, 1.187, 19.463], [1.97, 1.5, 16.754], [2.237, 6.322, 14.029], [3.03, 6.049, 19.202], [7.88, 9.529, 18.964], [4.156, 4.521, 21.514], [5.106, 9.851, 19.782], [9.406, 4.527, 21.513], [2.902, 8.02, 23.099], [5.367, 10.298, 15.659], [10.294, 9.73, 19.885], [9.409, 8.019, 21.514], [4.703, 0.966, 17.63], [2.898, 1.019, 23.096], [6.677, 1.022, 21.71], [1.174, 9.993, 17.532], [0.316, 9.769, 21.994], [5.567, 6.271, 21.998], [4.079, 7.847, 19.423], [9.126, 7.826, 19.363], [9.403, 1.026, 21.511], [1.431, 4.521, 21.709], [9.442, 9.773, 23.462], [9.44, 2.774, 23.464], [2.495, 8.425, 18.275], [9.444, 6.271, 23.47], [8.126, 6.125, 20.0], [10.36, 4.111, 14.049], [0.329, 6.291, 13.8], [9.28, 7.827, 16.001], [6.681, 4.522, 21.708], [10.453, 8.129, 17.839], [2.994, 3.066, 19.081], [3.5, 6.005, 11.613], [4.152, 1.02, 21.514], [7.003, 6.27, 23.527], [4.193, 9.772, 23.472], [8.228, 4.186, 18.367], [6.287, 10.019, 17.663], [8.148, 1.021, 23.096], [2.148, 0.563, 19.09], [4.193, 6.268, 23.467], [8.152, 8.02, 23.098], [1.436, 8.02, 21.708], [2.899, 4.518, 23.098], [7.0, 2.773, 23.525], [6.683, 8.019, 21.71], [5.563, 2.772, 21.998], [7.002, 9.77, 23.524], [9.023, 0.725, 19.384], [9.933, 8.068, 14.046], [5.564, 9.77, 21.999], [5.06, 8.343, 17.726], [0.297, 6.483, 16.001], [0.313, 2.771, 21.995], [3.056, 6.626, 16.524], [8.15, 4.521, 23.097], [1.427, 1.02, 21.707], [3.661, 1.101, 15.788], [0.315, 6.272, 21.998], [10.289, 2.932, 19.83], [4.384, 4.528, 19.36], [4.158, 8.026, 21.517], [4.19, 2.77, 23.466], [3.521, 0.799, 13.031], [1.355, 3.018, 13.85], [10.33, 9.683, 15.919], [2.739, 9.732, 16.113], [8.123, 6.971, 17.667], [3.71, 6.374, 14.868], [3.645, 8.298, 16.613], [7.254, 8.844, 16.043], [6.496, 9.094, 13.48], [6.985, 3.112, 17.002], [9.456, 10.31, 12.394], [0.984, 4.404, 17.647], [4.718, 7.89, 15.114], [5.806, 4.671, 17.848], [9.387, 4.683, 19.694], [5.966, 9.648, 11.916], [0.79, 1.414, 14.052], [7.158, 5.739, 18.563], [1.348, 6.36, 17.754], [5.362, 2.759, 19.926], [1.845, 9.265, 13.11]]}, "structure_after_r2SCAN": {"cell_angstrom": [10.5, 10.5, 29.0], "elements": "O Si O Si O O O Si Si Si Si O O O O O O O Si O O O O O O O O Si Si O O O Si Si Si Si O O O O O Si O Si Si O O Si O O O Si Si Si O O Si O O O O O O O O O O Si Si O O Si O O O O Hf O Hf O Hf O O O O O O O Hf O O O O Hf O Hf Hf Hf Hf Hf O O O O O O O O Hf Hf O O O O O O O O Hf Hf O O Hf O Hf O O Hf O Hf O Hf O O Hf O Hf O Hf Hf O Hf O O O Al O O O Al Al O O Zr O O O O Al Al O Al Zr O O", "tags": "111000110111011110001100110111010010110011110001111000000001000001000001122112111111121221121221221122221211112111222112122222222112112122121122111111111111111111111", "positions_angstrom": [[7.741, 3.884, 12.645], [4.375, 1.721, 12.032], [4.981, 2.641, 15.507], [8.991, 2.382, 6.576], [5.299, 9.043, 7.475], [9.316, 6.219, 5.49], [4.704, 3.072, 12.862], [8.756, 9.975, 10.922], [4.609, 7.704, 8.058], [1.906, 5.149, 11.479], [4.25, 3.561, 14.347], [3.506, 2.067, 10.687], [9.418, 9.768, 7.837], [8.413, 5.915, 14.298], [6.913, 2.935, 10.192], [0.547, 6.019, 11.631], [4.515, 5.031, 9.481], [3.86, 3.095, 8.363], [1.38, 1.75, 6.935], [6.755, 5.609, 5.482], [1.849, 3.833, 12.383], [4.779, 7.5, 9.694], [10.026, 8.776, 5.489], [5.055, 3.831, 6.223], [4.527, 5.099, 14.545], [8.68, 0.909, 10.104], [8.08, 2.36, 7.93], [4.675, 6.121, 10.627], [8.455, 4.319, 14.084], [4.168, 9.129, 11.719], [10.437, 7.407, 7.687], [6.977, 1.385, 17.76], [5.292, 5.45, 6.156], [2.692, 6.386, 6.507], [2.746, 1.01, 9.68], [8.342, 5.941, 9.115], [6.046, 5.474, 11.305], [8.368, 5.082, 10.391], [0.071, 2.704, 6.848], [8.96, 0.892, 5.871], [1.952, 4.513, 9.952], [5.66, 8.959, 14.772], [7.768, 3.474, 15.29], [2.825, 9.902, 12.093], [9.948, 10.167, 6.339], [8.339, 5.241, 7.675], [8.464, 3.611, 5.657], [7.508, 1.62, 9.279], [7.32, 9.272, 10.916], [2.052, 0.002, 10.752], [2.714, 3.02, 14.676], [4.161, 2.634, 6.841], [5.199, 0.071, 7.99], [8.218, 5.172, 6.056], [0.951, 0.298, 6.336], [2.693, 2.35, 6.169], [10.4, 7.28, 6.056], [2.547, 5.174, 7.6], [3.906, 0.121, 8.968], [9.886, 8.962, 10.165], [8.208, 7.57, 8.956], [5.4, 6.366, 7.523], [3.919, 6.022, 5.472], [6.625, 0.3, 8.697], [1.715, 1.569, 8.498], [5.695, 0.89, 11.723], [4.995, 1.237, 6.864], [9.597, 8.398, 8.687], [3.162, 4.442, 8.928], [3.12, 7.67, 7.401], [1.366, 6.71, 5.655], [7.132, 4.226, 11.198], [5.069, 6.386, 19.56], [1.275, 9.829, 23.276], [1.276, 6.331, 23.28], [9.812, 1.097, 17.693], [0.75, 2.639, 18.023], [1.273, 2.829, 23.276], [0.084, 10.02, 13.764], [-0.346, 6.188, 19.46], [3.513, 1.25, 19.204], [1.564, 1.523, 16.537], [1.958, 6.227, 13.852], [2.587, 6.114, 18.992], [7.437, 9.57, 18.758], [3.68, 4.582, 21.266], [4.653, 9.9, 19.562], [8.929, 4.587, 21.265], [2.425, 8.08, 22.852], [4.984, 10.319, 15.4], [9.86, 9.78, 19.632], [8.933, 8.079, 21.267], [4.223, 0.912, 17.386], [2.422, 1.08, 22.849], [6.2, 1.082, 21.463], [0.752, 10.047, 17.34], [-0.161, 9.829, 21.747], [5.09, 6.331, 21.751], [3.654, 7.907, 19.186], [8.673, 7.886, 19.114], [8.926, 1.086, 21.264], [0.955, 4.582, 21.462], [8.966, 9.833, 23.215], [8.964, 2.834, 23.216], [2.087, 8.509, 18.043], [8.968, 6.331, 23.222], [7.674, 6.201, 19.771], [10.112, 4.083, 13.945], [0.053, 6.277, 13.596], [8.924, 7.838, 15.752], [6.204, 4.583, 21.46], [10.042, 8.163, 17.619], [2.563, 3.127, 18.785], [3.35, 6.03, 11.55], [3.676, 1.081, 21.266], [6.527, 6.331, 23.279], [3.717, 9.832, 23.224], [7.793, 4.24, 18.178], [5.863, 10.061, 17.447], [7.671, 1.082, 22.848], [1.677, 0.655, 18.893], [3.717, 6.329, 23.22], [7.676, 8.08, 22.85], [0.96, 8.081, 21.46], [2.422, 4.579, 22.85], [6.523, 2.833, 23.277], [6.207, 8.08, 21.462], [5.086, 2.832, 21.75], [6.526, 9.83, 23.277], [8.586, 0.78, 19.146], [9.696, 8.064, 13.817], [5.088, 9.83, 21.751], [4.645, 8.393, 17.498], [-0.031, 6.539, 15.779], [-0.163, 2.832, 21.747], [2.684, 6.674, 16.341], [7.674, 4.582, 22.85], [0.951, 1.08, 21.46], [3.222, 1.087, 15.5], [-0.161, 6.332, 21.75], [9.851, 2.988, 19.586], [3.932, 4.58, 19.104], [3.682, 8.087, 21.269], [3.713, 2.831, 23.219], [3.39, 0.762, 13.012], [1.113, 3.036, 13.71], [9.942, 9.711, 15.711], [2.29, 9.745, 15.842], [7.736, 6.981, 17.414], [3.401, 6.375, 14.728], [3.235, 8.353, 16.383], [6.874, 8.894, 15.906], [6.313, 8.956, 13.357], [6.603, 3.154, 16.835], [9.314, 10.378, 12.356], [0.55, 4.466, 17.413], [4.352, 7.921, 14.913], [5.383, 4.727, 17.626], [8.945, 4.754, 19.463], [5.875, 9.642, 11.821], [0.77, 1.361, 13.914], [6.714, 5.802, 18.333], [0.932, 6.409, 17.561], [4.907, 2.815, 19.674], [1.725, 9.192, 13.0]]}, "run_times": ["melt and quench of 2 cells with the learned potential PET-MAD, 64 runs (165 atoms): 2,112 to 6,407 s each on 4 vCPUs (AMD EPYC, Intel Xeon).", "r²SCAN relaxation, 128 runs (165 atoms): 99 to 1,020 s each on 16 vCPUs (AMD EPYC, Intel Xeon).", "HSE06 single point, 3 runs (165 atoms): 383 to 416 s each on 16 vCPUs (AMD EPYC)."]}